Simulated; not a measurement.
{"reaction": "[Ga(OH)]2 → 2 Ga(OH)", "what": "Splitting the dimer of hydroxogallium, in the gas", "ligands": {"OH": "hydroxo"}, "about": "Each species is calculated as one uncharged molecule in vacuum, in its lowest form found, whatever its form in a real solid, liquid or vapour. Molecules are chosen to fill series, and some have never been made.", "series": ["Splitting the dimer of M(OH), in the gas", "Splitting the dimer of GaZ, in the gas"], "method": {"program": "The DFT code, in Gaussian basis sets, with all electrons and scalar relativity (X2C).", "structures": "Shapes, conformers and spins were searched with the learned potential OrbMol-v2. The lowest few of each spin were then relaxed in PBE0-D3(BJ), which also gave the harmonic vibrations. That used x2c-TZVPPall on C and H, and the energies' basis on other atoms.", "energies": "Single points on those structures, each with a search for lower electronic states, in x2c-TZVPPall (quadruple zeta from K on) with added diffuse functions, and with no counterpoise correction. Open shells are unrestricted, and so is a singlet where that lowers it. Each species has the spin that is lowest in ωB97M-V, which is the main method. ωB97M(2) is a double hybrid.", "CCSD(T)": "On restricted Hartree–Fock orbitals, in x2c-TZVPPall, plus MP2's change on going to x2c-QZVPPall with added diffuse functions. Hf to Hg instead have cc-pwCVTZ-PP and cc-pwCVQZ-PP, with core potentials. The valence is correlated, with any shells just under it, and the rest is frozen. It isn't extrapolated to a complete basis.", "thermal_terms": "An ideal gas at 1 bar, of rigid rotors with PBE0-D3(BJ)'s unscaled harmonic vibrations. The entropy of modes under about 100 cm⁻¹ is damped by Grimme's formula. Only one conformer counts, so entropies and free energies of floppy molecules are rough. All the methods share these terms, and the spin–orbit shift.", "charges_and_bond_orders": "Intrinsic charges and spin populations come from the DFT code's own form of intrinsic atomic orbitals, and bond orders are Wiberg–Mayer indices in similar orbitals.", "spin_orbit_coupling": "Only degenerate radicals' first-order lowering is counted, from their PBE0 orbitals, or for a free atom from the DFT code's built-in PBE atom."}, "check_against_measurements": "This reaction counts as unchecked, as the check had too few cases like it. On 20 measured enthalpies of splitting dimers (halides of Li, Na, K, Al, Ga, In, Sn and Fe, and Al2Me6), ωB97M-V is off by a mean of 5 kJ/mol (3.1%), and passes the marks that were set beforehand.", "check_of_the_search": "Of 139 random reactions that were searched again, with 2.5 times the effort and other random starts, 0 of 263 species and 2 of 32 saddles came out over 4 kJ/mol lower. The largest fall in a barrier was 41 kJ/mol (13%). The reaction enthalpies moved by a mean of 0.1 kJ/mol (0.04%). That leaves out 1 whose repeat hadn't ended.", "products_less_reactants": {"enthalpy_at_298_K_kJ_per_mol": {"ωB97M-V": 112.2, "PBE0-D3(BJ)": 112.0, "r²SCAN-D4": 120.2, "ωB97M(2)": 111.4, "CCSD(T)": 111.4}, "agreement": "The 5 values agree on its sign. They span 9 kJ/mol, or 8% of ωB97M-V's.", "its_parts_kJ_per_mol": {"ωB97M-V electronic energy": 120.3, "spin–orbit shift": 0.0, "PBE0-D3(BJ) zero-point energy": -10.3, "heating to 298 K": 2.3}, "PBE0-D3(BJ)_entropy_at_298_K_J_per_mol_K": 163, "ωB97M-V_Gibbs_energy_at_1_bar_kJ_per_mol": {"298 K": 64, "500 K": 30, "700 K": -2}, "D3(BJ)_dispersion's_part_of_PBE0's_value_kJ_per_mol": 6.1}, "ceilings_on_the_rate": {"method": "A rough ceiling, as no path was searched: the equilibrium constant, times the rate at which the two products would rejoin if every collision of hard spheres 5 Å across did so, and at most kT/h. A barrier to rejoining, a change of spin or the need to line up makes the real rate lower, perhaps by powers of ten. It's the forward rate alone, in the high-pressure limit, so a small molecule at a reactor's pressure can be far slower, and a surface far faster. The rates aren't checked against measurements, and an error of 10 kJ/mol changes one 8-fold at 300 °C. The methods share their entropies, whose error can be tenfold too, and isn't in the spread.", "200 °C": {"log10_of_the_rate_per_s": {"ωB97M-V": 5.6, "PBE0-D3(BJ)": 5.6, "r²SCAN-D4": 4.7, "ωB97M(2)": 5.7, "CCSD(T)": 5.7}, "spread_across_methods_in_powers_of_ten": 1.0, "in_ωB97M-V": {"set_by": "the products' parting", "ΔH_kJ_per_mol": 110, "log10_of_the_prefactor_of_exp(−ΔH/RT)_per_s": 17.8}}, "300 °C": {"log10_of_the_rate_per_s": {"ωB97M-V": 7.7, "PBE0-D3(BJ)": 7.7, "r²SCAN-D4": 7.0, "ωB97M(2)": 7.8, "CCSD(T)": 7.8}, "spread_across_methods_in_powers_of_ten": 0.8, "in_ωB97M-V": {"set_by": "the products' parting", "ΔH_kJ_per_mol": 109, "log10_of_the_prefactor_of_exp(−ΔH/RT)_per_s": 17.7}}, "400 °C": {"log10_of_the_rate_per_s": {"ωB97M-V": 9.2, "PBE0-D3(BJ)": 9.2, "r²SCAN-D4": 8.6, "ωB97M(2)": 9.3, "CCSD(T)": 9.3}, "spread_across_methods_in_powers_of_ten": 0.7, "in_ωB97M-V": {"set_by": "the products' parting", "ΔH_kJ_per_mol": 108, "log10_of_the_prefactor_of_exp(−ΔH/RT)_per_s": 17.5}}}, "species": [{"species": "[Ga(OH)]2", "name": "hydroxogallium dimer", "formula": "H2Ga2O2", "spin": "singlet", "starts_relaxed": {"by the learned potential": 48, "by DFT, until clearly higher": 3}, "in_PBE0-D3(BJ)": {"bonds_to_the_centre": [{"ligand": "OH", "count": 2, "binds": "bridging", "distances_Å": {"Ga–O": [2.016, 2.017]}, "sum_of_those_bonds'_orders": 1.07, "ligand's_intrinsic_charge_e": -0.41}], "angles_degrees": {"O–Ga–O": [73]}, "distance_between_the_centres_Å": 3.232, "bond_order_between_the_centres": 0.14, "centre's_charge_e": {"intrinsic": 0.41, "Bader": 0.72}, "dipole_moment_D": 0.01, "highest_filled_level_eV": -5.84, "orbital_gap_eV": 5.07, "zero_point_energy_kJ_per_mol": 70.4, "entropy_at_298_K_J_per_mol_K": 331, "strongest_harmonic_infrared_bands_[cm⁻¹,km/mol]": [[356, 50], [380, 177], [392, 263], [777, 168], [3924, 114]], "atoms_Å": "Ga 0.000 0.000 0.000; O -0.915 -1.559 -0.894; H -1.633 -2.083 -0.538; Ga -0.026 -1.795 -2.688; O 0.891 -0.239 -1.793; H 1.607 0.286 -2.152"}}, {"species": "Ga(OH)", "name": "hydroxogallium", "formula": "HGaO", "spin": "singlet", "spins_tried": ["singlet", "triplet"], "starts_relaxed": {"by the learned potential": 14, "by DFT, until clearly higher": 6}, "in_PBE0-D3(BJ)": {"bonds_to_the_centre": [{"ligand": "OH", "count": 1, "distances_Å": {"Ga–O": 1.805}, "bond_order": 0.97, "relaxed_force_constant_N_per_m": 294, "ligand's_intrinsic_charge_e": -0.48}], "centre's_charge_e": {"intrinsic": 0.48, "Bader": 0.7}, "dipole_moment_D": 1.39, "highest_filled_level_eV": -7.16, "orbital_gap_eV": 5.98, "zero_point_energy_kJ_per_mol": 30.0, "entropy_at_298_K_J_per_mol_K": 247, "strongest_harmonic_infrared_bands_[cm⁻¹,km/mol]": [[463, 93], [633, 120], [3922, 51]], "atoms_Å": "Ga 0.000 0.000 0.000; O -0.190 -1.618 -0.779; H 0.450 -2.329 -0.811"}}], "notes_on_the_results": {"remarks": ["The dimer is bridged by 2 OH."]}, "run_times": ["search over shapes, conformers and spins, with the learned potential OrbMol-v2, 2 runs (3 to 6 atoms): 12 to 35 s each on 4 vCPUs (AMD EPYC).", "PBE0-D3(BJ) relaxations and vibrations, in the DFT code, 2 runs (3 to 6 atoms): 70 to 205 s each on 4 vCPUs (AMD EPYC).", "single points in four functionals, with PBE0's charges and bond orders, in the DFT code, 2 runs (3 to 6 atoms): 30 to 80 s each on 4 vCPUs (AMD EPYC).", "CCSD(T) in a triple-zeta basis, and MP2 in a quadruple-zeta one, in the DFT code (6 atoms): 27 s on 8 vCPUs (AMD EPYC).", "CCSD(T) in a triple-zeta basis, and MP2 in a quadruple-zeta one, in the DFT code (3 atoms): 7 s on 4 vCPUs (AMD EPYC)."]}